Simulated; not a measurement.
{"formula": "Ta2O5", "space_group": "C2/m", "property": "Bader charges", "method": {"name": "r²SCAN, with Bader's analysis of the density", "program": "our DFT code", "known_error": "In our tests on over 100 crystals, our DFT code's and VASP's mean charges of an element differed by 0.01 e in the median, and by about 0.3 e at most, in perchlorates, where our DFT code's match a calculation with all the electrons."}, "notes": ["Sites are numbered by element in the order of the structure's list, and are given only where an element's atoms differ by 0.05 e or more.", "A Bader charge is not an oxidation state: in a salt it's usually smaller, and in an alloy it also counts how the atoms share the space.", "Our own script averages the atoms' charges, and gives any maximum of the density on a bond between two like atoms of a non-metal or metalloid to those atoms.", "The values leave out spin–orbit coupling.", "The remaining notes are on the crystal's structure and ground state.", "The gap in r²SCAN is typically 20 to 30% too narrow, by our tests."], "caution": "The crystal's structure or ground state is in some doubt; see the notes after the results.", "values": {"mean_charges_e": {"Ta": 3.07, "O": -1.23}, "charges_of_unlike_sites_e": {"O1": -1.2, "O2": -1.19, "O3": -1.28}, "mean_basin_volumes_Å3": {"Ta": 9.4, "O": 15.1}}, "structure": {"cell": {"a": 12.996, "b": 3.836, "c": 3.879, "beta": 90.36}, "sites": [["Ta", "4i", 0.1459, 0, 0.0296], ["O", "2a", 0, 0, 0], ["O", "4i", 0.1491, 0, 0.5081], ["O", "4i", 0.3148, 0, 0.9983]], "relaxed_in": "r²SCAN", "starting_structure": "a calculated one from the Open Quantum Materials Database"}, "ground_state": {"method": "r²SCAN", "program": "our DFT code", "energy_above_hull_meV_per_atom": 14, "magnetic_order": "none"}, "notes_on_the_results": {"notes": ["The basins leave out 3% of the cell, where the density is under 0.001 electrons per bohr³.", "The remaining notes are on the crystal's structure and ground state.", "The crystal lies 14 meV per atom above another structure of this formula, one built by analogy with a form of Nb₂O₅, in space group C2/c."]}, "run_times": {"this_property": ["Our DFT code, r²SCAN single point with Bader charges (7 atoms, 400 k-points): 10 s on 4 vCPUs (AMD EPYC)."]}}